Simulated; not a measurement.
{"formula": "Na2Cu2Si4O11·2H2O", "space_group": "P-1", "property": "Bader charges", "method": {"name": "r²SCAN+U (U = 3 eV on Cu), with Bader's analysis of the density", "program": "our DFT code", "known_error": "In our tests on over 100 crystals, our DFT code's and VASP's mean charges of an element differed by 0.01 e in the median, and by about 0.3 e at most, in perchlorates, where our DFT code's match a calculation with all the electrons."}, "notes": ["Sites are numbered by element in the order of the structure's list, and are given only where an element's atoms differ by 0.05 e or more.", "A Bader charge is not an oxidation state: in a salt it's usually smaller, and in an alloy it also counts how the atoms share the space.", "Our own script averages the atoms' charges, and gives any maximum of the density on a bond between two like atoms of a non-metal or metalloid to those atoms.", "The remaining notes are on the crystal's structure and ground state.", "In our tests on ten oxides and oxychlorides of divalent Cu, the gap in r²SCAN with a U missed measured ones by 0.4 eV on average, and was from 1.0 too narrow to 0.4 too wide.", "r²SCAN+U can choose the wrong magnetic order, or give one to a crystal that really has none."], "values": {"mean_charges_e": {"Na": 0.89, "Cu": 1.28, "H": 0.61, "Si": 3.33, "O": -1.55}, "charges_of_unlike_sites_e": {"O1": -1.7, "O2": -1.54, "O3": -1.69, "O4": -1.56, "O5": -1.7, "O6": -1.48, "O7": -1.23}, "mean_basin_volumes_Å3": {"Na": 8.3, "Cu": 9.9, "H": 2.5, "Si": 2.8, "O": 16.1}}, "structure": {"cell": {"a": 5.219, "b": 6.398, "c": 8.512, "alpha": 100.83, "beta": 94.42, "gamma": 102.6}, "sites": [["Na", "2i", 0.1423, 0.6386, 0.2993], ["Cu", "2i", 0.2945, 0.1118, 0.5677], ["H", "2i", 0.347, 0.7583, 0.0065], ["H", "2i", 0.4107, 0.2863, 0.9049], ["Si", "2i", 0.0367, 0.1216, 0.188], ["Si", "2i", 0.3832, 0.6608, 0.6692], ["O", "1a", 0, 0, 0], ["O", "2i", 0.0019, 0.0415, 0.6911], ["O", "2i", 0.1804, 0.726, 0.8025], ["O", "2i", 0.2635, 0.4099, 0.5891], ["O", "2i", 0.3262, 0.2952, 0.2247], ["O", "2i", 0.3913, 0.8264, 0.5455], ["O", "2i", 0.4211, 0.7469, 0.1124]], "relaxed_in": "r²SCAN+U (U = 3 eV on Cu)", "starting_structure": "a measured one from the Crystallography Open Database"}, "ground_state": {"method": "r²SCAN+U", "program": "our DFT code", "energy_above_hull_meV_per_atom": 9, "magnetic_order": "antiferromagnetic"}, "run_times": {"this_property": ["Our DFT code, r²SCAN+U single point with Bader charges (25 atoms, 140 k-points, spin-polarised): 67 s on 16 vCPUs (AMD EPYC)."]}}